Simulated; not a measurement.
{"material": "amorphous SiO₂/largely crystalline HfO₂ with an oxide layer of 50% Nb and 50% Tm", "family": "dipole layers between amorphous silica and largely crystalline hafnia", "design": {"dopant": "Tm", "codopant": "Nb", "share": 50}, "added_cations_1e14_per_cm2": {"Nb": 3.63, "Tm": 3.63}, "method": "Learned potentials made this structure. NEP89 quenched the two films, and PET-MAD relaxed them, and then, with every mass set to 25 u, melted the middle of the stack at 5000 K, held it at 3200 K for 4.5 ps, cooled it to 1400 K in 9 ps and then to 100 K, and relaxed it. r²SCAN in our DFT code at 500 eV (PAW, Γ point, dipole correction) then relaxed it for up to 12 steps, towards 0.12 eV/Å. Atoms tagged 0 stayed where the potentials put them, and those tagged 2 moved as one body. The undoped stacks' and crystalline oxides' values were calculated beforehand in our DFT code, with the same PAW files. A threshold shift is the vacuum step of a blank, which is the same stack with a layer of HfO₂, less this stack's. The learned potential is poor for open 4f shells, so it melted Lu in place of Tm, and only the DFT relaxation tells the two apart. There Tm is trivalent, with its 4f electrons held in the core, so their levels are left out of the gap.", "check_against_measurements": "This method missed its check: for six elements, differences between mean shifts were 0.32 V off, where 0.25 was allowed and predicting no change gives 0.44. That supports a large change's direction, and not its size. The other quantities are unchecked. No measured shift was compared for Nb. No measured shift was compared for Tm.", "limits": "There is no silicon channel, gate metal or fixed charge, and the layer was put at the interface by hand. The potentials have no explicit long-range electrostatics. PET-MAD's energies favour large dipoles more than r²SCAN's do, so it probably exaggerates differences between layers. The slab's free faces can set its gap. The melt's height is fixed by an assumed volume for each oxide, which the added thickness mostly repeats.", "note": "This is one small glass. Its step scatters from glass to glass by 0.6 to 1.2 V, depending on the layer, so only the mean of many is a prediction. A state's shares are as our DFT code divides it among the atoms, and another division would give other shares.", "caution": "Some of these results are doubtful; see the notes after them.", "zero_of_the_shifts": "The blank only adds HfO₂ to HfO₂, which should shift nothing, yet its vacuum step lies 0.26 ± 0.05 V from that of the stack with no layer, for an unknown cause. So the zero of these shifts is unsure by about that much, and those from the blank were mostly more negative than the measured ones. This layer's mean shift is negative from the blank and positive from the stack with no layer, so the calculation doesn't show which way it moves a threshold.", "threshold_shift_of_all_cells_V": {"mean": -0.153, "standard_error": 0.073, "cells": 128, "mean_from_the_stack_with_no_layer": 0.112}, "r2SCAN": {"vacuum_step_hafnia_less_silica_eV": -1.774, "slab_gap_eV": 3.052, "highest_filled_state_shares": {"Si": 0.03, "O": 0.95, "Hf": 0.0, "Nb": 0.0, "Tm": 0.02}, "lowest_empty_state_shares": {"Si": 0.01, "O": 0.32, "Hf": 0.05, "Nb": 0.61, "Tm": 0.01}, "threshold_shift_V": 0.158, "largest_force_left_eV_per_angstrom": 0.232, "dopants": {"Nb": {"effective_coordination_number": 4.4, "oxygen_bond_angstrom": 1.886, "share_of_its_oxygens_on_Si": 0.18, "share_of_its_oxygens_on_Hf": 0.71}, "Tm": {"effective_coordination_number": 4.75, "oxygen_bond_angstrom": 2.171, "share_of_its_oxygens_on_Si": 0.62, "share_of_its_oxygens_on_Hf": 0.38}}, "Si_O_Si_bridges": 42, "oxygens_on_one_Si": 12, "O_O_bonds": 0}, "structure_from_the_learned_potentials": {"cell_angstrom": [10.5, 10.5, 30.0], "elements": "Si O Si O O O O O O Si O O O O Si Si O Si O Si O O O O Si O Si Si O O Si O O Si Si Si O O O Si O Si O O O Si Si Si Si O O O O O O O O O O O Si Si O O Si O O Si O O O O Hf O O O O O O O O O O O Hf Hf Hf O Hf O O O O O Hf Hf O O Hf O Hf O O O Hf O O O O Hf Hf O O Hf O O O O Hf Hf O O Hf Hf O O Hf O O Hf O O O Hf Hf O O O Hf O Hf O Hf O O O O Nb O O O Tm Tm Tm O Nb O O Nb O O Tm O O O O O Nb", "tags": "111010101100101011100001100001100000100110101101111001101110001000011100111121222112111212221112212122221211222122212111211211122111122112212222111111111111111111111111", "positions_angstrom": [[7.112, 0.39, 11.626], [0.311, 1.195, 10.588], [1.979, 8.996, 11.986], [9.895, 1.526, 6.413], [9.513, 3.574, 10.787], [2.95, 8.216, 5.691], [1.746, 9.413, 10.438], [3.954, 6.67, 9.116], [1.653, 3.342, 10.978], [0.246, 2.768, 10.186], [7.539, 0.433, 5.645], [5.524, 9.154, 5.616], [1.04, 7.646, 12.105], [8.316, 4.594, 8.057], [0.894, 0.59, 14.14], [4.426, 3.384, 8.939], [0.536, 5.016, 13.554], [6.983, 5.294, 8.777], [2.925, 1.087, 10.99], [0.412, 2.685, 6.956], [1.203, 8.597, 7.602], [1.874, 0.763, 8.58], [1.94, 2.366, 6.54], [6.378, 6.79, 8.355], [5.144, 8.546, 11.902], [10.326, 4.081, 6.391], [7.068, 9.426, 6.086], [8.041, 10.284, 8.686], [0.317, 2.795, 8.585], [5.393, 8.4, 10.309], [3.128, 2.616, 11.464], [9.375, 7.399, 7.636], [2.1, 6.208, 7.185], [9.219, 7.242, 6.019], [4.06, 9.236, 6.346], [2.875, 1.327, 7.39], [0.659, 2.183, 13.919], [3.12, 4.274, 8.61], [8.546, 5.795, 5.694], [8.528, 4.764, 11.375], [8.291, 0.626, 12.679], [1.636, 7.568, 6.412], [5.436, 7.276, 12.875], [5.764, 4.244, 8.586], [7.461, 5.375, 10.307], [4.264, 6.232, 13.351], [8.265, 1.59, 6.522], [5.089, 7.746, 8.847], [9.933, 7.583, 11.484], [4.352, 3.217, 10.545], [7.621, 10.232, 10.217], [0.289, 7.352, 5.486], [3.415, 0.221, 6.347], [8.987, 8.301, 12.502], [3.56, 8.858, 12.235], [9.588, 9.929, 8.35], [2.051, 4.378, 15.851], [6.173, 1.642, 11.498], [10.03, 0.035, 14.829], [7.849, 1.303, 8.1], [10.303, 8.498, 8.4], [2.657, 5.803, 8.66], [1.466, 5.977, 9.692], [7.112, 9.356, 7.718], [8.732, 4.411, 6.513], [4.313, 8.902, 7.897], [8.168, 8.371, 5.485], [1.7, 0.477, 10.13], [3.598, 2.866, 12.937], [10.053, 8.07, 9.961], [4.19, 2.051, 8.036], [7.878, 3.098, 6.02], [7.38, 7.282, 17.422], [7.843, 0.452, 20.886], [6.103, 3.478, 20.054], [6.984, 5.837, 16.067], [0.751, 4.131, 24.514], [4.444, 0.584, 20.689], [4.252, 4.132, 24.514], [0.752, 9.38, 24.515], [9.504, 1.722, 22.505], [2.764, 10.486, 18.649], [4.276, 5.349, 16.978], [7.752, 9.379, 24.514], [9.452, 6.256, 20.297], [2.473, 6.949, 20.296], [2.554, 6.388, 16.292], [4.253, 9.38, 24.514], [6.266, 1.628, 20.457], [6.003, 9.697, 22.695], [6.0, 1.724, 22.505], [9.503, 9.697, 22.694], [9.034, 6.634, 18.306], [9.643, 4.121, 16.08], [9.48, 9.668, 20.428], [2.501, 8.23, 24.085], [4.249, 6.94, 24.452], [2.045, 6.816, 18.365], [9.503, 2.98, 24.087], [5.7, 3.342, 17.418], [4.253, 5.565, 22.984], [7.754, 4.131, 24.515], [7.755, 6.938, 24.455], [4.254, 1.69, 24.462], [6.217, 7.222, 20.358], [2.502, 4.449, 22.696], [7.648, 5.692, 20.941], [2.175, 0.537, 15.147], [9.503, 4.444, 22.692], [6.003, 2.98, 24.088], [9.503, 8.229, 24.086], [0.735, 9.693, 17.025], [0.752, 6.938, 24.459], [4.254, 0.318, 22.989], [2.496, 6.976, 22.501], [6.195, 8.576, 18.381], [0.753, 1.689, 24.46], [0.872, 5.749, 20.874], [4.714, 4.393, 19.032], [6.172, 1.438, 16.628], [2.504, 1.727, 22.507], [8.121, 1.979, 17.422], [9.267, 0.192, 16.786], [2.502, 2.982, 24.089], [9.596, 4.257, 19.236], [0.208, 8.038, 19.851], [0.049, 7.879, 17.648], [6.004, 4.448, 22.697], [6.003, 6.973, 22.503], [4.708, 9.849, 18.913], [6.226, 6.062, 18.76], [0.644, 0.306, 20.843], [3.202, 8.424, 16.594], [7.754, 0.315, 22.987], [0.752, 5.567, 22.985], [4.225, 8.276, 20.15], [4.094, 5.72, 20.609], [7.752, 1.688, 24.457], [0.754, 0.317, 22.988], [6.082, 0.821, 18.652], [7.755, 5.564, 22.985], [9.506, 6.973, 22.503], [6.002, 8.23, 24.085], [2.504, 9.701, 22.698], [0.21, 1.869, 17.532], [1.292, 10.131, 12.911], [8.035, 8.11, 20.433], [9.508, 3.228, 17.736], [5.087, 5.007, 14.104], [6.06, 2.791, 15.024], [6.235, 9.652, 12.424], [8.237, 9.555, 13.938], [5.82, 3.191, 12.814], [1.541, 5.474, 11.667], [0.661, 6.847, 16.133], [0.624, 3.857, 14.856], [3.528, 5.689, 12.06], [8.784, 8.499, 16.476], [5.655, 4.568, 15.902], [4.516, 0.254, 16.773], [3.257, 6.781, 14.477], [2.407, 1.484, 20.232], [9.671, 5.968, 11.524], [3.225, 3.176, 19.334], [7.669, 4.261, 12.603], [9.157, 9.956, 18.568], [7.443, 0.145, 15.78], [2.616, 10.111, 16.726]]}, "structure_after_r2SCAN": {"cell_angstrom": [10.5, 10.5, 30.0], "elements": "Si O Si O O O O O O Si O O O O Si Si O Si O Si O O O O Si O Si Si O O Si O O Si Si Si O O O Si O Si O O O Si Si Si Si O O O O O O O O O O O Si Si O O Si O O Si O O O O Hf O O O O O O O O O O O Hf Hf Hf O Hf O O O O O Hf Hf O O Hf O Hf O O O Hf O O O O Hf Hf O O Hf O O O O Hf Hf O O Hf Hf O O Hf O O Hf O O O Hf Hf O O O Hf O Hf O Hf O O O O Nb O O O Tm Tm Tm O Nb O O Nb O O Tm O O O O O Nb", "tags": "111010101100101011100001100001100000100110101101111001101110001000011100111121222112111212221112212122221211222122212111211211122111122112212222111111111111111111111111", "positions_angstrom": [[6.996, 0.274, 11.586], [0.368, 1.141, 10.594], [2.071, 8.886, 11.948], [9.895, 1.526, 6.413], [9.621, 3.573, 10.791], [2.95, 8.216, 5.691], [1.845, 9.348, 10.413], [3.954, 6.67, 9.116], [1.731, 3.254, 11.017], [0.326, 2.719, 10.187], [7.539, 0.433, 5.645], [5.524, 9.154, 5.616], [1.091, 7.569, 12.092], [8.316, 4.594, 8.057], [1.166, 0.28, 14.278], [4.426, 3.384, 8.939], [0.654, 4.73, 13.696], [6.991, 5.283, 8.783], [3.008, 1.02, 10.958], [0.412, 2.685, 6.956], [1.203, 8.597, 7.602], [1.874, 0.763, 8.58], [1.94, 2.366, 6.54], [6.387, 6.772, 8.342], [5.208, 8.349, 11.903], [10.326, 4.081, 6.391], [7.068, 9.426, 6.086], [8.041, 10.284, 8.686], [0.317, 2.795, 8.585], [5.442, 8.331, 10.303], [3.234, 2.531, 11.475], [9.375, 7.399, 7.636], [2.1, 6.208, 7.185], [9.219, 7.242, 6.019], [4.06, 9.236, 6.346], [2.875, 1.327, 7.39], [1.022, 1.892, 14.182], [3.12, 4.274, 8.61], [8.546, 5.795, 5.694], [8.573, 4.714, 11.36], [8.066, 0.734, 12.713], [1.636, 7.568, 6.412], [5.566, 7.046, 12.811], [5.764, 4.244, 8.586], [7.526, 5.372, 10.301], [4.5, 6.049, 13.578], [8.265, 1.59, 6.522], [5.1, 7.727, 8.826], [9.999, 7.538, 11.466], [4.37, 3.238, 10.543], [7.653, 10.179, 10.225], [0.289, 7.352, 5.486], [3.415, 0.221, 6.347], [9.077, 8.348, 12.44], [3.632, 8.657, 12.252], [9.588, 9.929, 8.35], [2.624, 4.113, 15.788], [5.959, 1.43, 11.382], [10.257, -0.266, 14.917], [7.849, 1.303, 8.1], [10.303, 8.498, 8.4], [2.657, 5.803, 8.66], [1.534, 5.936, 9.776], [7.112, 9.356, 7.718], [8.732, 4.411, 6.513], [4.313, 8.902, 7.897], [8.168, 8.371, 5.485], [1.761, 0.423, 10.129], [3.755, 2.69, 12.951], [10.103, 8.025, 9.948], [4.19, 2.051, 8.036], [7.878, 3.098, 6.02], [7.879, 6.624, 17.624], [8.274, -0.326, 21.03], [6.658, 2.621, 20.184], [7.389, 5.32, 16.178], [1.243, 3.37, 24.685], [4.836, -0.2, 20.885], [4.745, 3.371, 24.685], [1.244, 8.62, 24.686], [9.996, 0.961, 22.676], [3.256, 10.14, 18.682], [4.738, 4.829, 17.21], [8.244, 8.618, 24.685], [9.949, 5.522, 20.441], [2.991, 6.161, 20.514], [3.106, 5.988, 16.561], [4.746, 8.619, 24.686], [6.658, 0.755, 20.554], [6.495, 8.936, 22.866], [6.493, 0.963, 22.676], [9.996, 8.936, 22.865], [9.562, 5.957, 18.453], [10.178, 3.629, 16.354], [9.986, 8.982, 20.613], [2.994, 7.469, 24.256], [4.741, 6.179, 24.623], [2.552, 6.285, 18.584], [9.996, 2.219, 24.258], [6.213, 2.841, 17.514], [4.745, 4.804, 23.155], [8.247, 3.37, 24.686], [8.247, 6.178, 24.626], [4.746, 0.929, 24.633], [6.739, 6.517, 20.564], [2.994, 3.688, 22.867], [8.147, 4.976, 21.111], [2.448, -0.05, 15.188], [9.996, 3.683, 22.863], [6.495, 2.219, 24.259], [9.996, 7.468, 24.257], [1.223, 9.092, 17.059], [1.245, 6.177, 24.63], [4.746, -0.443, 23.16], [2.989, 6.215, 22.672], [6.655, 7.872, 18.629], [1.246, 0.928, 24.632], [1.372, 5.005, 21.04], [5.334, 3.681, 19.224], [6.505, 0.945, 16.752], [2.997, 0.966, 22.678], [8.55, 1.33, 17.603], [9.642, -0.453, 16.921], [2.995, 2.221, 24.26], [10.112, 3.554, 19.447], [0.668, 7.335, 20.063], [0.524, 7.348, 17.892], [6.496, 3.687, 22.868], [6.496, 6.212, 22.674], [4.99, 8.938, 18.996], [6.773, 5.361, 18.961], [1.173, -0.434, 21.039], [3.973, 8.091, 17.218], [8.246, -0.446, 23.158], [1.244, 4.806, 23.156], [4.662, 7.541, 20.383], [4.647, 4.988, 20.809], [8.245, 0.928, 24.628], [1.246, -0.444, 23.159], [6.272, 0.067, 18.679], [8.247, 4.803, 23.156], [9.998, 6.212, 22.674], [6.495, 7.469, 24.256], [2.996, 8.94, 22.869], [0.666, 1.249, 17.628], [1.409, 10.034, 12.872], [8.537, 7.398, 20.57], [9.96, 2.575, 17.91], [5.364, 4.76, 14.237], [6.369, 2.389, 15.083], [6.28, 9.481, 12.432], [8.35, 9.595, 13.879], [5.99, 2.885, 12.896], [1.541, 5.362, 11.773], [1.196, 6.361, 16.359], [1.05, 3.616, 14.993], [3.444, 5.563, 12.506], [9.218, 7.943, 16.788], [6.01, 4.11, 15.976], [4.736, 0.131, 16.484], [3.864, 6.743, 14.888], [2.903, 0.868, 20.427], [9.694, 5.932, 11.624], [3.787, 2.556, 19.539], [7.708, 4.103, 12.536], [9.845, 9.375, 18.757], [7.758, -0.409, 15.932], [3.067, 9.706, 16.827]]}, "notes_on_the_results": {"known_limit": "Where our DFT code holds a lanthanide's 4f shell in the core, it uses pslibrary's PAW files with an added f projector. That projector was set by agreement with VASP, so a repeat in VASP isn't wholly independent. "}, "run_times": ["melt and quench of 2 cells with the learned potential PET-MAD, 64 runs (168 atoms): 2,195 to 6,364 s each on 4 vCPUs (AMD EPYC, Intel Xeon).", "r²SCAN relaxation in our DFT code, 128 runs (168 atoms): 156 to 834 s each on 16 vCPUs (AMD EPYC, Intel Xeon).", "HSE06 single point in our DFT code, 4 runs (168 atoms): 662 to 961 s each on 16 vCPUs (AMD EPYC)."]}